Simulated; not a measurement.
{"formula": "BaPd2Al", "space_group": "P6_3/mmc", "property": "plasma frequency and Fermi velocity", "method": {"name": "r²SCAN", "program": "The DFT code and BoltzTraP2 26.3.1", "known_error": "In our tests on 28 metals, its plasma frequencies missed the measured ones by 13% in the median and were mostly too high, most of all in the magnets Fe and FeSn, at 1.7 and 2.6 times the measured."}, "notes": ["BoltzTraP2 interpolated the bands from 1449 irreducible k-points. The sums over the Fermi surface are at 300 K, without spin–orbit coupling. The plasma frequency is Drude's, unscreened. All electrons are taken to have one mean free path λ, which isn't calculated. Correlations that make electrons heavier are left out."], "values": {"plasma_frequency_eV": 4.32, "rms_fermi_velocity_1e5_m_per_s": 6.08, "resistivity_times_mean_free_path_1e-16_ohm_m2": 17.1, "lowest_plasma_frequency_eV": 1.95, "highest_plasma_frequency_eV": 5.11, "resistivity_times_mean_free_path_along_best_axis_1e-16_ohm_m2": 12.7, "resistivity_times_mean_free_path_along_worst_axis_1e-16_ohm_m2": 58.3}, "structure": {"cell": {"a": 4.398, "c": 11.388}, "sites": [["Ba", "2c", "1/3", "2/3", 0.25], ["Pd", "4f", "1/3", "2/3", 0.5458], ["Al", "2a", 0, 0, 0]], "relaxed_in": "r²SCAN", "starting_structure": "a calculated one from the Alexandria database"}, "ground_state": {"method": "r²SCAN", "program": "dft", "energy_above_hull_meV_per_atom": 26, "magnetic_order": "none"}, "notes_on_the_results": {"notes": ["The plasma frequency is 5.11 eV in the ab plane and 1.95 along c, with a root mean square of 4.32. On their own k-mesh, these sums have 0.46 states per eV and atom at the Fermi level.", "The resistivity times λ is 12.7 × 10⁻¹⁶ Ω m² in the ab plane and 58.3 along c, with a harmonic mean of 17.1.", "The remaining notes are on the crystal's structure and ground state.", "The crystal lies 26 meV per atom above another structure of this formula, one from OQMD in space group Pmmn."]}, "run_times": {"this_property": ["r²SCAN single point with band energies, 2 runs (8 atoms, 324 k-points): 20 s (bands at 48 k-points) and 29 s (bands at 108 k-points) on 4 vCPUs (Intel Xeon).", "r²SCAN single point with band energies, 7 runs (8 atoms, 324 k-points): from 9 s (bands at 240 k-points) to 29 s (bands at 1,449 k-points) on 16 vCPUs, summing to 1.9 min.", "BoltzTraP2, band interpolation and Boltzmann transport, 5 runs (8 atoms, 6 bands): from 6 s (108 irreducible k-points) to 25 s (1,449 irreducible k-points) on 4 vCPUs (AMD EPYC), summing to 63 s.", "Together these used 37 vCPU-minutes."]}}